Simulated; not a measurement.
{"title": "Pd dissolved in WSi₂", "series": ["Guests in WSi₂, between the sites", "Guests in WSi₂, on the Si site", "Guests in WSi₂, on the W site", "Pd in silicides, between the sites", "Pd in silicides, on a metal's site", "Pd in silicides, on a non-metal's site"], "method": "Plane-wave PAW DFT in our DFT code, in a neutral periodic cell of the ideal crystal, of fixed size, at 0 K, with no zero-point energy or spin–orbit coupling. The learned potential PET-OMat-S 1.0 proposed starting structures, and gives none of the values. r²SCAN relaxed them with quicker settings: a 2×2×2 k-mesh, a smearing of 0.2 eV, coarser grids, larger cores for a host's late metals, and plane waves that fade out around 390 eV. r²SCAN's energies are single points at those structures, on a 5×5×5 mesh (interpolated from a coarser one) with that cutoff at 390 eV and a search for lower electronic and magnetic states, and are extrapolated from a smearing of 0.1 eV to none. PBEsol, RPBE and optB86b-vdW gave single points on the coarse mesh, with spin only where r²SCAN has moments and with those structures stretched to each one's own lattice, and take r²SCAN's correction for the mesh.", "definitions": "A solution energy is that of putting one guest atom in the crystal, and is positive where that costs energy. The guest comes from face-centred cubic Pd. A removed host atom goes to a reservoir at either of two limits. Each is where the host meets that pure element (body-centred cubic W; diamond-cubic Si) or, if that comes first, where the other element's vacancies cost nothing. Each method has its own limits, which are named as in r²SCAN. These are outer bounds, which ignore antisites, the host's other compounds and any that the guest would form. A relaxation volume is by how much the defect would swell the crystal at a fixed shape (which the bulk modulus also assumes), from the cell's pressure. The strain energy is roughly what that swelling would take off the solution energy, and hasn't been taken off. A route's highest saddle includes the making of any vacancy, and so is its activation energy in equilibrium, along its easiest direction. Routes and sites that aren't listed aren't compared, and may be lower.", "known_errors": "These solution energies haven't been checked against measurements. Interstitials' barriers in compounds haven't been checked against measurements. In compounds, activation energies were on average 51% off the measured ones, and 9 of 10 were too high. That misses our mark for the values. In tests, a final mesh 1.6 times as dense moved 9 solution energies by 0.03 eV on average (0.9% of their size, and 0.06 eV at most). Cells of twice the size moved 15 solution energies by 0.05 eV on average (1.4% of their size, and 0.19 eV at most). VASP in our DFT code's place moved 9 solution energies by 0.01 eV on average (0.3% of their size, and 0.03 eV at most).", "doubts": ["Some of these results are doubtful; see the notes after them."], "host": {"name": "WSi₂", "structure": "tetragonal MoSi₂ type", "space_group": "I4/mmm (139)", "r²SCAN lattice constants, Å": [3.212, 3.212, 7.804], "r²SCAN bulk modulus, GPa": 234, "supercell": "192 sites, at least 15.03 Å from their images", "formation energy, eV per atom": {"r²SCAN": -0.31, "PBEsol": -0.45, "RPBE": -0.3, "optB86b-vdW": -0.31}, "r²SCAN mean Bader charges, e": {"W": 0.09, "Si": -0.04}, "r²SCAN chemical potentials, in eV from the pure elements'": {"W-rich": {"W": 0.0, "Si": -0.47}, "Si-rich": {"W": -0.94, "Si": 0.0}}}, "sites": {"on the W site": {"solution energy, eV": {"against pure W": {"r²SCAN": 2.08, "PBEsol": 1.79, "RPBE": 1.74, "optB86b-vdW": 1.75}, "W-rich": {"r²SCAN": 2.08, "PBEsol": 1.79, "RPBE": 1.74, "optB86b-vdW": 1.75}, "Si-rich": {"r²SCAN": 1.14, "PBEsol": 0.45, "RPBE": 0.83, "optB86b-vdW": 0.83}}, "agreement": "r²SCAN, PBEsol, RPBE and optB86b-vdW put its value against pure W from 1.74 to 2.08 eV, a spread of 16% of r²SCAN's value.", "in r²SCAN": {"guest's nearest atoms' distances, Å": {"Si": [2.63, 2.63, 2.64, 2.64, 2.64, 2.64, 2.64, 2.64, 2.66, 2.66], "W": [3.23, 3.23, 3.24, 3.24]}, "guest's Bader charge, e": -0.59, "guest's Bader volume, Å³": 15.6, "guest's moment, μB": 0.0, "relaxation volume, Å³": 2.7, "those distances in the perfect crystal, Å": {"Si": [2.61, 2.61, 2.61, 2.61, 2.61, 2.61, 2.61, 2.61, 2.61, 2.61], "W": [3.21, 3.21, 3.21, 3.21]}, "guest's distance from the site, Å": 0.01, "largest move of a host atom, Å": 0.05, "strain energy of the fixed cell, eV": 0.0, "atoms around the guest (x y z from it, Å)": "Si -1.63 -1.63 1.28; Si -1.63 -1.63 -1.28; Si -1.62 1.63 1.28; Si -1.62 1.63 -1.28; Si 1.63 -1.63 1.28; Si 1.63 -1.63 -1.28; Si 1.63 1.63 -1.28; Si 1.63 1.63 1.28; Si 0.00 0.00 2.66; Si 0.00 0.00 -2.66; W -3.23 0.00 0.00; W 0.00 -3.23 0.00; W 0.00 3.24 0.00; W 3.24 0.00 0.00"}}, "on the Si site": {"solution energy, eV": {"against pure Si": {"r²SCAN": 1.93, "PBEsol": 1.84, "RPBE": 1.63, "optB86b-vdW": 1.65}, "W-rich": {"PBEsol": 1.17, "RPBE": 1.18, "optB86b-vdW": 1.19}, "Si-rich": {"r²SCAN": 1.93, "PBEsol": 1.84, "RPBE": 1.63, "optB86b-vdW": 1.65}}, "in r²SCAN": {"guest's nearest atoms' distances, Å": {"Si": [2.51, 2.51, 2.51, 2.51, 2.54, 3.17, 3.17, 3.17, 3.17], "W": [2.7, 2.75, 2.75, 2.75, 2.75]}, "guest's Bader charge, e": -0.79, "guest's Bader volume, Å³": 14.8, "guest's moment, μB": 0.0, "relaxation volume, Å³": 5.4, "those distances in the perfect crystal, Å": {"Si": [2.58, 2.63, 2.63, 2.63, 2.63, 3.21, 3.21, 3.21, 3.21], "W": [2.61, 2.61, 2.61, 2.61, 2.61]}, "guest's distance from the site, Å": 0.06, "largest move of a host atom, Å": 0.14, "strain energy of the fixed cell, eV": 0.01, "atoms around the guest (x y z from it, Å)": "Si -1.54 1.54 -1.24; Si -1.54 -1.54 -1.24; Si 1.54 -1.54 -1.24; Si 1.54 1.54 -1.24; Si 0.00 0.00 2.54; W 0.00 0.00 -2.70; W -1.68 -1.68 1.39; W -1.68 1.68 1.39; W 1.68 -1.68 1.39; W 1.68 1.68 1.39; Si -3.17 0.00 0.06; Si 0.00 -3.17 0.06; Si 0.00 3.17 0.06; Si 3.17 0.00 0.06"}}, "added, as an interstitial": {"solution energy, eV": {"r²SCAN": 4.45, "PBEsol": 4.24, "RPBE": 4.12, "optB86b-vdW": 4.04}, "agreement": "r²SCAN, PBEsol, RPBE and optB86b-vdW put it from 4.04 to 4.45 eV, a spread of 9% of r²SCAN's value.", "in r²SCAN": {"form": "The guest lies off the sites, 1.74 Å from the nearest.", "guest's nearest atoms' distances, Å": {"Si": [2.16, 2.16, 2.16, 2.16], "W": [2.66, 2.66, 2.66, 2.66]}, "guest's Bader charge, e": -2.5, "guest's Bader volume, Å³": 18.2, "guest's moment, μB": 0.0, "relaxation volume, Å³": 25.1, "atoms around the guest (x y z from it, Å)": "Si 0.00 2.05 -0.69; Si 0.00 -2.05 -0.69; Si -2.05 0.00 0.69; Si 2.05 0.00 0.69; W 0.00 -1.71 2.03; W 0.00 1.71 2.03; W -1.71 0.00 -2.03; W 1.71 0.00 -2.03", "strain energy of the fixed cell, eV": 0.18}}}, "compared": {"W-rich": {"lowest of these sites": {"r²SCAN": "Si site", "PBEsol": "Si site", "RPBE": "Si site", "optB86b-vdW": "Si site"}, "each route's highest saddle over the guest on its lowest site, eV": {"as an interstitial": {"r²SCAN": 6.29, "PBEsol": 6.4, "RPBE": 6.07, "optB86b-vdW": 6.05}, "by W vacancies": {"r²SCAN": 10.44, "PBEsol": 10.17, "RPBE": 9.44, "optB86b-vdW": 9.57}, "by Si vacancies": {"PBEsol": 2.42, "RPBE": 2.09, "optB86b-vdW": 2.21}}, "lowest of these routes": {"r²SCAN": "by Si vacancies", "PBEsol": "by Si vacancies", "RPBE": "by Si vacancies", "optB86b-vdW": "by Si vacancies"}}, "Si-rich": {"lowest of these sites": {"r²SCAN": "W site", "PBEsol": "W site", "RPBE": "W site", "optB86b-vdW": "W site"}, "each route's highest saddle over the guest on its lowest site, eV": {"as an interstitial": {"r²SCAN": 6.61, "PBEsol": 7.12, "RPBE": 6.41, "optB86b-vdW": 6.42}, "by W vacancies": {"r²SCAN": 8.89, "PBEsol": 8.21, "RPBE": 7.97, "optB86b-vdW": 8.09}, "by Si vacancies": {"r²SCAN": 3.74, "PBEsol": 4.48, "RPBE": 3.35, "optB86b-vdW": 3.5}}, "lowest of these routes": {"r²SCAN": "by Si vacancies", "PBEsol": "by Si vacancies", "RPBE": "by Si vacancies", "optB86b-vdW": "by Si vacancies"}}}, "notes_on_the_results": {"doubts": ["In r²SCAN the guest and a vacancy on the Si sites still repel by 0.46 eV when 4.51 Å apart. If that comes from the cell's size, that site's solution, binding and activation energies are off by up to as much.", "The route as an interstitial has doubts, which its own record lists.", "The route by W vacancies has doubts, which its own record lists.", "The route by Si vacancies has doubts, which its own record lists."]}, "run_times": ["r²SCAN relaxation of the perfect supercell, in our DFT code (192 atoms): 130 s on 16 vCPUs (AMD EPYC).", "r²SCAN single points at the full cutoff, on the fine mesh with a search for lower electronic states, and on the coarse mesh, in our DFT code, 6 runs (192 to 193 atoms): 530 to 2,199 s each on 32 vCPUs (AMD EPYC, Intel Xeon).", "single points in PBEsol, RPBE, optB86b-vdW, in our DFT code, 4 runs (192 to 193 atoms): 189 to 1,115 s each on 8 vCPUs (AMD EPYC, Intel Xeon).", "relaxations of a reference crystal or molecule in each functional, in our DFT code, 8 runs (1 to 8 atoms): 4 to 53 s each on 8 vCPUs (AMD EPYC, Intel Xeon).", "a search for single sites' forms with the learned potential PET-OMat-S 1.0, which only proposes structures, 2 runs (192 atoms): 52 to 60 s each on 4 vCPUs (AMD EPYC, Intel Xeon).", "r²SCAN relaxations of one site, in our DFT code, 2 runs (192 atoms): 145 to 161 s each on 8 vCPUs (AMD EPYC).", "a search for forms and paths with the learned potential PET-OMat-S 1.0, which only proposes structures, 2 runs (193 atoms): 765 to 1,061 s each on 8 vCPUs (AMD EPYC, Intel Xeon).", "a stretch of the search for the lowest path, which is many r²SCAN relaxations and elastic bands, in our DFT code, 3 runs (193 atoms): 2,684 to 3,183 s each on 16 vCPUs (AMD EPYC, Intel Xeon)."]}